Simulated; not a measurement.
{"formula": "GaTe", "space_group": "C2/m", "property": "relaxed structure and ground state", "method": {"name": "rev-vdW-DF2", "program": "VASP 6.6.1", "in_general": "The crystal is relaxed with density functional theory in VASP, a plane-wave PAW code, using rev-vdW-DF2, a nonlocal van der Waals functional, with spin. DFT starts from a learned potential's guess (PET-MAD or PET-OMat) where that lies near the starting structure, and from the starting structure too where the guess goes far. A few collinear magnetic orders are tried wherever a moment survives, and the relaxation keeps the starting symmetry unless such an order lowers it. All this is at 0 K, for perfectly ordered crystals, without zero-point energy, spin–orbit coupling or a Hubbard U. VASP gives the energies, forces and stresses, and our own optimiser moves the atoms and the cell, with the stress corrected for the finite cutoff.", "as_run": ["These runs have the PAW file Te_sv_GW, which has Te's 4s, 4p and 4d shells in the valence, though most of our runs in VASP freeze those."], "caveats": ["Spin–orbit coupling, which is left out, may narrow this gap. In our tests on 257 tellurides, pooled over methods from PBE and r²SCAN to hybrids and G₀W₀, it took 0.2 eV off the gap in the median, and up to 0.6."]}, "structure": {"cell": {"a": 17.564, "b": 4.133, "c": 10.559, "beta": 104.22}, "sites": [["Ga", "4i", 0.0632, 0, 0.0824], ["Ga", "4i", 0.2597, 0, 0.7004], ["Ga", "4i", 0.3633, 0, 0.5816], ["Te", "4i", 0.0393, 0, 0.3276], ["Te", "4i", 0.3414, 0, 0.3217], ["Te", "4i", 0.3434, 0, 0.9505]], "relaxed_in": "rev-vdW-DF2", "starting_structure": "a measured one from the Crystallography Open Database", "before_relaxation": {"space_group": "C2/m", "cell": {"a": 17.404, "b": 4.077, "c": 10.458, "beta": 104.44}, "sites": [["Ga", "4i", 0.0632, 0, 0.0827], ["Ga", "4i", 0.2589, 0, 0.6994], ["Ga", "4i", 0.3626, 0, 0.5809], ["Te", "4i", 0.0403, 0, 0.3274], ["Te", "4i", 0.3417, 0, 0.3223], ["Te", "4i", 0.3434, 0, 0.9487]]}}, "values": {"volume_Å3_per_atom": 30.96, "density_g_per_cm3": 5.29, "formation_energy_eV_per_atom": -0.343, "band_gap_eV": 0.75, "least_direct_gap_eV": 0.75, "magnetic_order": "none"}, "measured": ["Measured at an unlisted temperature: a = 17.404 Å, b = 4.077 Å, c = 10.458 Å and β = 104.44° (Julien-Pouzol et al., Acta Crystallographica B 35, 2848, 1979; COD 2107252). The relaxed volume is 3.4% larger. In the measured cell, the relaxed fractional coordinates put every atom within 0.02 Å of its measured place."], "notes_on_the_results": {"notes": ["Relaxed GaTe: space group C2/m, 12 atoms in the primitive cell, 30.96 Å³ per atom, 5.29 g/cm³", "Neighbours: Ga1 has 1 Ga at 2.46 Å and 3 Te (2 at 2.71 and 1 at 2.72 Å) [GaTe₃, with angles of 99 and 111°]. Ga2 has 1 Ga at 2.45 Å and 3 Te (1 at 2.69 and 2 at 2.70 Å) [GaTe₃, with angles of 100 and 106°]. Ga3 has 1 Ga at 2.45 Å and 3 Te (1 at 2.68 and 2 at 2.70 Å) [GaTe₃, with angles of 100 and 106°]. Te1 has 3 Ga (2 at 2.70 and 1 at 2.72 Å). Te2 has 3 Ga (1 at 2.68 and 2 at 2.70 Å). Te3 has 3 Ga (1 at 2.69 and 2 at 2.71 Å).", "The strongest bonds, judged by their lengths, form layers, and the shortest contact between those is Te–Te at 3.93 Å.", "DFT ends in this structure both from the starting structure and from a learned potential's guess.", "Formation energy: −0.343 eV per atom, from α-Ga (space group Cmce) and trigonal Te (space group P3_121).", "Magnetism: no moments survive from a start with parallel spins.", "Band gap (rev-vdW-DF2): 0.75 eV, direct, at the zone-boundary point k = (1, 0, −0.5). Spin–orbit coupling, which is left out, may narrow this gap. In our tests on 257 tellurides, pooled over methods from PBE and r²SCAN to hybrids and G₀W₀, it took 0.2 eV off the gap in the median, and up to 0.6. Here k is in the reciprocal axes of the conventional cell.", "These runs have the PAW file Te_sv_GW, which has Te's 4s, 4p and 4d shells in the valence, though most of our runs in VASP freeze those."]}, "run_times": {"this_calculation": ["VASP, rev-vdW-DF2 single point, 2 runs (12 atoms, 15 k-points, spin-polarised, light settings): 2.2 to 3.2 min each on 16 vCPUs (Intel Xeon).", "The learned potential PET-OMat, finite-difference Hessian to precondition DFT's relaxation, 5 runs (12 atoms): 8 to 12 s each on 4 vCPUs, summing to 52 s.", "VASP, rev-vdW-DF2 relaxation, 5 runs (12 atoms): from 6.8 min (15 k-points, 3 steps) to 15 min (60 k-points, 3 steps) on 16 vCPUs, summing to 52 min.", "VASP, rev-vdW-DF2 single point with band energies (12 atoms, 60 k-points, bands at 165 k-points): 15 min on 16 vCPUs (AMD EPYC).", "Together these used 19 vCPU-hours."]}}